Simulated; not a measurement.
{"what": "The least recoil energy that knocks HfBr off a surface, as in sputtering and in the ion step of plasma atomic layer etching", "surface": "bare monoclinic HfO₂(-111), then modified (O replaced by 2 Br: 7 in the cell, or 5.3 per nm²)", "kick": "It's given to the group HfBr, led by its Hf, along the outward normal. All its atoms get the same velocity, whereas a real collision usually hits one. Of a recoil of the Hf alone, only 69% would be the motion of the group as a whole, so its threshold could be quite different.", "series": "Other records change the material, its ending, the modifier, its coverage, the kicked atoms or the angle.", "method": "Born–Oppenheimer molecular dynamics in plane-wave PAW DFT, with r²SCAN in VASP, a cutoff of 400 eV and no dipole correction. It has Γ alone, Gaussian smearing of 0.08 eV, whose free energy it follows, and the PAW files Br, Hf_pv and O.", "search": "The kicked atoms are given one common velocity, and the rest start still, at 0 K. Velocity Verlet moves them on VASP's forces, with no thermostat and a time step that keeps each move under about 0.1 Å. As bonds stretch, the electrons are solved again from spin-polarised starts, and a lower state is taken. A trial near the threshold then goes back to about where that state became the lower. The energy that it still gains is added to the outward motion of the kicked atoms and their ligands. A trial ends once the leading atom has turned back, or has come clear, with whatever it carries, by 2.5 Å more than the covalent radii's sum and at least 4 Å, or by 0.8 Å less once it's over the whole slab and pulled by under 0.2 eV/Å. One that does neither in 1.6 ps or 700 steps, or that nears the slab's next image, counts as not leaving. One that is clear counts as leaving if it has energy to spare. That is its kinetic energy along the normal, less the binding that remains and the numerical drift of the total energy, of which a hot molecule, or one with atoms that weren't kicked, is charged only its rise's share. The binding comes from the slab and the fragment calculated apart, each neutral and as it stands. Kicks are tried until one that takes it off and one that doesn't lie within 6%. That assumes that a stronger kick never does less, which can fail where the atom runs into others or can take them with it.", "limits": "This is one site and one direction, and counts only the first flight. What leaves is taken to be neutral, and the electrons stay in their lowest state that was found. Their total spin is free to change, which a real flight may be too quick for, and would then cost more. There are no vibrations, which would spread the threshold, and no spin–orbit coupling, which would lower it for a heavy open-shell atom. It isn't the ion energy at which sputtering begins, since an ion passes on only part of its energy, and that has to be turned outwards.", "check_against_measurements": "Three thresholds in r²SCAN were checked against electron-beam damage. A threshold's largest part is the energy to free an atom, which was checked by 24 elements' cohesive energies, without zero-point or spin–orbit terms. In r²SCAN those are a mean of 0.36 eV (6%) off, and the differences between elements 0.51 eV (25%), of which 94% have the right sign. The three thresholds meet the marks that were set beforehand, and those differences miss theirs, of 20%. Neither check has a surface of this sort, so it's unchecked.", "slab": "Hf₃₆Br₁₄O₆₅, over 131 Å². The slab was cut from the bulk crystal, with 3 trilayers, of which the lowest is held. Its back is bare and relaxed. The modified layer is the lowest, in r²SCAN+rVV10 in our DFT code, of those that learned potentials proposed after 12,239 trial structures. A plasma leaves a layer that is less ordered, and often thicker. Its lattice is r²SCAN+rVV10's, from our DFT code. Its free atoms were relaxed in r²SCAN in VASP, to a largest force of 0.04 eV/Å.", "threshold_in_r²SCAN": {"no_threshold": "The search was stopped unfinished, for want of computing time. A kick of 4.854 eV took the Hf off, as HfBr₄. One of 3.52 eV didn't."}, "the_kicked_atoms": {"about": "In r²SCAN, before the kick. Bonds are judged by distance, up to 1.25 times the covalent radii's sum, but none is counted between a compound's cations, and only one for an H on a non-metal. Bader's charges scatter by about 0.1 e between like atoms.", "kicked_mass_Da": 258.4, "depth_of_the_Hf_under_the_highest_atom_Å": 3.02, "bonds_to_the_rest_Å": {"Hf–O": [2.06], "Hf–Br": [2.58, 2.66, 2.66, 2.67]}, "bonds_within_the_group_Å": {"Hf–Br": [2.49]}, "Bader_charges_e": {"the_kicked_Hf": 2.31, "the_whole_group": 1.76, "mean_of_the_atoms_that_hold_it": {"Br": -0.6, "O": -1.3}}, "the_slab's_gap_on_these_k_points_eV": 3.23}, "frozen_removal_energy": {"about": "The energy to take the kicked atoms far away with every atom frozen, theirs and the slab's, as single points on the r²SCAN structure. The slab and the free atoms are each neutral, and each the lowest that a few starting spins led to. The other methods start from r²SCAN's electronic states, and only rVV10 has long-range dispersion. Nothing relaxes, so it's more than a desorption energy.", "eV": {"r²SCAN": 14.92, "r²SCAN+rVV10": 15.29, "PBEsol": 14.74, "RPBE": 12.93, "HSE06": 14.96}, "the_methods": "agree that it costs energy", "spread_eV": 2.36, "spread_%_of_r²SCAN's": 15.8, "moments_in_r²SCAN_μB": {"free HfBr": 1, "the slab that is left": 3.0}}, "trials_in_r²SCAN": [{"kick_eV": 3.52, "outcome": "the Hf turned back", "after_fs": 545, "steps_calculated": 183, "highest_rise_of_the_group's_centre_Å": 1.61, "drift_of_the_total_energy_%_of_the_kick": 6.9}, {"kick_eV": 4.854, "outcome": "HfBr₄ leaves", "after_fs": 1460, "steps_calculated": 488, "highest_rise_of_the_group's_centre_Å": 4.89, "binding_that_remains_eV": 0.02, "spare_eV": 0.16, "drift_of_the_total_energy_%_of_the_kick": 20.9}, {"kick_eV": 6.013, "outcome": "HfBr₄ leaves", "after_fs": 1106, "steps_calculated": 370, "highest_rise_of_the_group's_centre_Å": 5.51, "binding_that_remains_eV": 0.05, "spare_eV": 0.42, "drift_of_the_total_energy_%_of_the_kick": 13.3}, {"kick_eV": 6.693, "outcome": "HfBr₄ leaves", "after_fs": 866, "steps_calculated": 290, "highest_rise_of_the_group's_centre_Å": 5.03, "binding_that_remains_eV": 0.03, "spare_eV": 0.63, "drift_of_the_total_energy_%_of_the_kick": 10.2}, {"kick_eV": 7.088, "outcome": "HfBr₄ leaves", "after_fs": 836, "steps_calculated": 280, "highest_rise_of_the_group's_centre_Å": 5.02, "binding_that_remains_eV": 0.07, "spare_eV": 0.72, "drift_of_the_total_energy_%_of_the_kick": 9.5}, {"kick_eV": 7.478, "outcome": "HfBr₄ leaves", "after_fs": 827, "steps_calculated": 277, "highest_rise_of_the_group's_centre_Å": 5.18, "binding_that_remains_eV": 0.07, "spare_eV": 0.84, "drift_of_the_total_energy_%_of_the_kick": 9.1}, {"kick_eV": 9.684, "outcome": "HfBr₄ leaves", "after_fs": 608, "steps_calculated": 204, "highest_rise_of_the_group's_centre_Å": 5.96, "binding_that_remains_eV": 0.05, "spare_eV": 1.82, "drift_of_the_total_energy_%_of_the_kick": 5.9}, {"kick_eV": 12.71, "outcome": "HfBr₄ leaves", "after_fs": 455, "steps_calculated": 153, "highest_rise_of_the_group's_centre_Å": 6.35, "kinetic_energy_along_the_normal_eV": 3.74, "binding_that_remains_eV": 0.0, "spare_eV": 3.52, "drift_of_the_total_energy_%_of_the_kick": 3.7}, {"kick_eV": 21.19, "outcome": "HfBr₃ leaves", "after_fs": 238, "steps_calculated": 88, "highest_rise_of_the_group's_centre_Å": 5.65, "kinetic_energy_along_the_normal_eV": 9.3, "binding_that_remains_eV": 0.08, "spare_eV": 9.08, "gained_by_changes_of_spin_state_eV": 0.01, "drift_of_the_total_energy_%_of_the_kick": 0.9}], "the_slowest_flight_that_left": {"about": "In r²SCAN, after the kick of 4.854 eV. The rise, the kinetic energy and the pull are along the normal, for the centre of mass of the kicked atoms with any ligands that hung on them, less any that have broken away. Their moment is that within the PAW spheres, which hold only part of it.", "columns": ["fs", "rise_Å", "kinetic_energy_eV", "the_cell's_potential_energy_eV", "pull_back_eV_per_Å", "moment_μB"], "rows": [[29.04, 0.53, 3.77, 1.0, 3.36, 0.0], [62.04, 1.01, 1.96, 2.29, 3.85, 0.0], [125.04, 1.51, 0.28, 2.93, 1.71, 0.0], [305.03, 2.01, 0.08, 3.22, -0.71, 0.0], [431.03, 2.5, 0.21, 3.15, 0.03, 0.0], [638.02, 3.0, 0.01, 3.48, 0.48, 0.0], [941.01, 3.5, 0.09, 3.59, 0.06, 0.0], [1085.01, 4.0, 0.11, 3.95, -0.14, 0.0], [1316.0, 4.5, 0.04, 3.75, 0.47, 0.0]], "hardest_pull_eV_per_Å": 3.94, "at_a_rise_of_Å": 0.85, "as_HfBr₄_comes_clear": {"angle_from_the_normal_deg": 35, "kinetic_energy_of_its_sideways_motion_eV": 0.14, "kinetic_energy_of_its_rotation_and_vibration_eV": 0.69, "kinetic_energy_of_the_slab_eV": 1.33, "largest_move_of_an_atom_of_the_slab_Å": 1.9}}, "tests_of_the_method": {"The frozen removal energy in r²SCAN on a shifted 2×2 mesh": {"eV": 14.95, "difference_eV": 0.03, "difference_%": 0.2}}, "structure": {"about": "In Å, with atoms counted from 0.", "cell": [[11.87, 0.0, 0.0], [-4.945, 11.033, 0.0], [0.0, 0.0, 27.1]], "symbols": ["O", "O", "O", "O", "O", "O", "O", "O", "O", "Hf", "Hf", "Hf", "O", "O", "O", "Hf", "Hf", "Hf", "Hf", "Hf", "Hf", "O", "O", "O", "Hf", "Hf", "Hf", "O", "O", "O", "O", "O", "O", "O", "O", "O", "O", "O", "O", "O", "O", "O", "O", "O", "O", "Hf", "Hf", "Hf", "O", "O", "O", "Hf", "Hf", "Hf", "Hf", "Hf", "Hf", "O", "O", "O", "Hf", "Hf", "Hf", "O", "O", "O", "O", "O", "O", "O", "O", "O", "O", "O", "O", "O", "O", "O", "O", "O", "Hf", "Hf", "Hf", "O", "Hf", "Hf", "Hf", "Hf", "Hf", "Hf", "O", "O", "Hf", "Hf", "Hf", "O", "O", "O", "O", "Br", "O", "Br", "Br", "Br", "Br", "Br", "Br", "Br", "O", "Br", "Br", "Br", "Br", "Br", "Br"], "positions": [[-3.286, 10.529, 2.0], [2.319, 6.852, 2.0], [7.924, 3.174, 2.0], [4.985, 4.093, 2.448], [10.59, 0.416, 2.448], [-0.62, 7.771, 2.448], [4.385, 0.5, 2.553], [5.045, 7.855, 2.553], [-1.22, 4.177, 2.553], [-1.768, 9.662, 2.904], [3.837, 5.984, 2.904], [9.442, 2.306, 2.904], [2.559, 4.306, 2.949], [8.164, 0.628, 2.949], [-3.046, 7.983, 2.949], [3.79, 2.556, 3.16], [4.451, 9.911, 3.16], [-1.815, 6.234, 3.16], [0.645, 3.773, 3.445], [6.25, 0.095, 3.445], [6.91, 7.45, 3.445], [1.771, 1.988, 3.136], [2.431, 9.343, 3.136], [8.036, 5.665, 3.136], [0.579, 0.316, 3.425], [1.239, 7.671, 3.425], [6.844, 3.994, 3.425], [5.826, 2.098, 3.943], [6.486, 9.454, 3.943], [0.221, 5.776, 3.943], [0.09, 9.564, 4.154], [5.695, 5.886, 4.154], [-0.571, 2.208, 4.154], [-2.697, 10.416, 4.492], [2.908, 6.738, 4.492], [8.513, 3.06, 4.492], [3.725, 2.94, 5.08], [4.393, 10.24, 5.131], [-1.866, 6.596, 5.126], [0.995, 3.876, 5.505], [6.673, 0.106, 5.489], [7.299, 7.526, 5.501], [0.23, 0.295, 5.731], [0.899, 7.646, 5.692], [6.509, 3.969, 5.758], [5.449, 2.023, 6.066], [6.172, 9.406, 6.054], [-0.132, 5.709, 6.035], [4.201, 0.392, 6.034], [4.883, 7.799, 6.249], [-1.412, 4.117, 6.289], [0.374, 9.611, 6.182], [5.98, 5.949, 6.276], [-0.28, 2.293, 6.282], [-2.672, 10.918, 6.474], [2.942, 7.181, 6.465], [8.504, 3.485, 6.471], [-1.516, 9.072, 6.639], [4.067, 5.388, 6.586], [9.651, 1.695, 6.574], [2.878, 3.735, 6.787], [8.426, 0.087, 6.737], [-2.801, 7.498, 6.739], [1.731, 1.885, 7.006], [2.362, 9.152, 7.151], [8.05, 5.534, 7.055], [1.62, 5.664, 7.244], [7.251, 1.886, 7.25], [-3.957, 9.289, 7.251], [4.394, 2.736, 7.504], [5.204, 10.272, 7.621], [-1.112, 6.59, 7.624], [6.055, 6.438, 8.367], [-0.217, 2.722, 8.392], [-2.541, 11.051, 8.543], [3.303, 7.167, 8.658], [8.673, 3.608, 8.668], [2.339, 3.731, 8.871], [8.152, -0.05, 8.858], [-3.177, 7.424, 8.837], [1.53, 1.779, 9.136], [2.256, 9.004, 9.258], [7.798, 5.491, 9.122], [0.851, 7.56, 9.419], [1.854, 5.632, 9.304], [7.702, 1.85, 9.415], [-3.557, 9.498, 9.415], [7.754, 1.672, 13.03], [5.207, 10.679, 9.693], [-1.146, 6.978, 9.648], [6.375, 8.879, 9.673], [0.021, 5.174, 9.765], [-1.204, 9.659, 12.076], [5.08, 7.374, 9.835], [-1.343, 3.571, 9.863], [-1.685, 8.931, 10.211], [12.093, 0.25, 9.615], [3.99, 9.028, 10.231], [-2.354, 5.386, 10.137], [0.339, 10.786, 8.741], [-2.206, 1.686, 9.911], [7.613, 0.249, 15.098], [3.321, 5.917, 11.489], [0.574, 2.727, 11.523], [-1.394, 12.199, 11.273], [1.448, 9.542, 11.853], [9.896, -0.033, 12.448], [-0.928, 7.042, 12.473], [7.203, 1.396, 11.232], [6.828, 6.45, 11.572], [5.87, 3.737, 9.819], [-3.779, 9.653, 12.252], [-1.005, 10.186, 14.5], [9.355, 3.65, 12.673], [0.936, 14.206, 13.715]], "held_atoms": [0, 1, 2, 3, 4, 5, 6, 7, 8, 9, 10, 11, 12, 13, 14, 15, 16, 17, 18, 19, 20, 21, 22, 23, 24, 25, 26, 27, 28, 29, 30, 31, 32, 33, 34, 35], "kicked_atoms": [92, 112], "direction_of_the_kick": [0, 0, 1], "moves_of_over_0.2_Å_by_the_end_of_the_trial_at_4.854_eV": {"O 72": [-0.13, -0.17, 0.01], "O 73": [-0.11, -0.19, -0.04], "O 79": [-0.12, -0.09, -0.19], "Hf 80": [-0.21, -0.05, -0.06], "Hf 87": [-0.4, -1.15, 0.01], "Hf 92": [-1.61, -2.19, 6.0], "O 95": [-0.45, -0.35, 0.21], "O 96": [-0.01, -0.15, 0.16], "Br 99": [-0.21, -0.22, 0.22], "Br 101": [0.86, 0.58, 0.14], "Br 102": [-0.02, -0.24, -0.04], "Br 103": [0.22, -0.1, 0.0], "Br 104": [-2.67, -3.02, 7.94], "Br 105": [0.32, -0.48, 0.27], "Br 106": [0.19, -0.19, -0.01], "Br 107": [-3.11, -0.71, 3.76], "Br 110": [0.06, -0.13, 0.27], "Br 111": [1.1, -3.86, 7.72], "Br 112": [0.2, -1.87, 2.41], "Br 113": [0.16, -0.22, -0.22], "Br 114": [-0.72, -1.75, 0.08]}}, "run_times": ["r²SCAN relaxation in VASP (115 atoms): 880 s on 32 vCPUs (Intel Xeon).", "single point in VASP (r²SCAN), 12 runs (110 to 115 atoms): 167 to 1,432 s each on 32 vCPUs (AMD EPYC, Intel Xeon).", "single points of a free atom or molecule in VASP, in several spin states (r²SCAN), 9 runs (2 to 5 atoms): 80 to 406 s each on 16 vCPUs (AMD EPYC, Intel Xeon).", "a leg of a r²SCAN trajectory in VASP, 38 runs (115 atoms): 863 to 5,056 s each on 32 vCPUs (AMD EPYC, Intel Xeon).", "single points in VASP (r²SCAN, r²SCAN+rVV10, PBEsol, RPBE), 2 runs (113 to 115 atoms): 318 to 733 s each on 32 vCPUs (AMD EPYC).", "single points of a free atom or molecule in VASP, in several spin states (r²SCAN, r²SCAN+rVV10, PBEsol, RPBE) (2 atoms): 284 s on 16 vCPUs (AMD EPYC).", "r²SCAN single point in VASP, with Bader's charges by critic2 (115 atoms): 212 s on 32 vCPUs (AMD EPYC).", "single points in VASP (r²SCAN, HSE06), 2 runs (113 to 115 atoms): 1,083 to 2,811 s each on 32 vCPUs (AMD EPYC).", "single points of a free atom or molecule in VASP, in several spin states (r²SCAN, HSE06) (2 atoms): 273 s on 16 vCPUs (AMD EPYC)."]}